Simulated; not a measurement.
{"formula": "KCdB3O6", "space_group": "C2/c", "property": "band gap", "method": {"name": "HSE06, without phonons or spin–orbit coupling, but for the values that name the coupling", "program": "dft", "known_error": "In our tests on crystals other than halides to which it gave 4 to 6 eV, HSE06 missed 14 measured band gaps by 0.4 eV on average, nearly always too narrow, and 28 edges of absorption by as much, either way."}, "notes": ["HSE06's band edges were sought on its k-mesh, at points where the ground state's bands lie at or near their edges, and where its own levels pointed to a narrower gap. So a place that symmetry doesn't fix is usually taken from those bands, and is only rough.", "Coordinates of k are in the reciprocal axes of the conventional cell."], "values": {"band_gap_eV": 5.57, "gap_type": "indirect", "valence_top_at": "near k = (0.31, 0, 0.28)", "conduction_bottom_at": "Γ", "least_direct_gap_eV": 5.63, "least_direct_gap_at": "Γ", "band_gap_with_spin_orbit_eV": 5.57}, "structure": {"cell": {"a": 7.203, "b": 13.276, "c": 12.466, "beta": 106.78}, "sites": [["K", "8f", 0.0767, 0.2427, 0.1314], ["Cd", "8f", 0.0523, 0.426, 0.6226], ["B", "8f", 0.1233, 0.1928, 0.6262], ["B", "8f", 0.1562, 0.0789, 0.9118], ["B", "8f", 0.1717, 0.0113, 0.6561], ["O", "8f", 0.0294, 0.0018, 0.3799], ["O", "8f", 0.0774, 0.1752, 0.9119], ["O", "8f", 0.1521, 0.4333, 0.0615], ["O", "8f", 0.1999, 0.2833, 0.6277], ["O", "8f", 0.2105, 0.432, 0.8166], ["O", "8f", 0.2431, 0.1094, 0.6631]], "relaxed_in": "r²SCAN", "starting_structure": "a measured one from the Crystallography Open Database"}, "ground_state": {"method": "r²SCAN", "program": "dft", "energy_above_hull_meV_per_atom": 15, "band_gap_eV": 4.4, "magnetic_order": "none"}, "notes_on_the_results": {"notes": ["Spin–orbit coupling doesn't change the gap in r²SCAN on this structure, and so is taken not to change HSE06's."]}, "run_times": {"this_property": ["HSE06 single point with band energies (44 atoms, 12 k-points, bands at 4 k-points): 30 s on 16 vCPUs (AMD EPYC).", "r²SCAN+SOC single point with band energies (44 atoms, 24 k-points, with a search for the band edges over many further k-points): 50 s on 16 vCPUs (AMD EPYC).", "Together these used 21 vCPU-minutes.", "Of these, the runs added for a study of the band edges with spin–orbit coupling (methods run: r²SCAN+SOC) used 13 vCPU-minutes.", "A calculation may also rest on runs that weren't added for it."]}}